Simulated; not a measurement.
{"series": "Knocking F, kicked with any ligands of its own, off wurtzite ZnO, along the normal", "what_changes": "the face and its ending, and with them the slab", "about": "These values are gathered from the members' own records, and the series may have further members that aren't given here. A pair of members is compared in the methods that have both. The methods disagree on it if two put it in opposite orders, each by more than any stated margin, and it's otherwise too close to tell if one is within that margin. Signs are counted likewise. A percentage is null where the mean size is within the margin. Agreement between methods doesn't show that they're right.", "quantities": [{"quantity": "the least kick that takes it off, in eV", "methods_and_checks": ["Molecular dynamics in r²SCAN in VASP, on few k-points, with each threshold found to within 3%. Where surfaces are compared, each has one site, chosen for its few bonds to the host, and beside a foreign atom if any is. It needn't be the easiest site. A group's atoms all get the same velocity, and the threshold for a recoil of just one of them could be quite different. A sample was searched again in other functionals. Three thresholds in r²SCAN were checked against electron-beam damage. A threshold's largest part is the energy to free an atom, which was checked by 24 elements' cohesive energies, without zero-point or spin–orbit terms. In r²SCAN those are a mean of 0.36 eV (6%) off, and the differences between elements 0.51 eV (25%), of which 94% have the right sign. The three thresholds meet the marks that were set beforehand, and those differences miss theirs, of 20%. Neither check has a surface of this sort, so it's unchecked."], "members": [{"member": "a rearranged form of fluorinated wurtzite ZnO(10-10), with F: F from atom 142, with 2 bonds to Zn", "r²SCAN": 5.73}, {"member": "fluorinated wurtzite ZnO(0001), with 5.6 bridging F per nm²: F from atom 107, with 3 bonds to Zn", "note": "Its own record lists doubts.", "r²SCAN": 5.39}]}, {"quantity": "the frozen removal energy, in eV", "methods_and_checks": ["In VASP, on few k-points. The energy to take the kicked atoms far away with every atom frozen, theirs and the slab's, as single points on the r²SCAN structure. The slab and the free atoms are each neutral, and each the lowest that a few starting spins led to. The other methods start from r²SCAN's electronic states, and only rVV10 has long-range dispersion. Nothing relaxes, so it's more than a desorption energy. It can't be measured."], "members": [{"member": "a rearranged form of fluorinated wurtzite ZnO(10-10), with F: F from atom 142, with 2 bonds to Zn", "r²SCAN": 5.56, "r²SCAN+rVV10": 5.59, "PBEsol": 5.54, "RPBE": 4.99, "HSE06": 5.47}, {"member": "fluorinated wurtzite ZnO(0001), with 5.6 bridging F per nm²: F from atom 107, with 3 bonds to Zn", "note": "Its own record lists doubts.", "r²SCAN": 5.42, "r²SCAN+rVV10": 5.47, "PBEsol": 5.3, "RPBE": 4.76, "HSE06": 5.34}], "agreement": {"margin": 0.1, "all methods": {"on_each_member's_sign": {"agree": 2, "disagree": 0}, "on_each_pair's_order": {"agree": 1, "disagree": 0}}, "r²SCAN+rVV10 against r²SCAN": {"on_each_member's_sign": {"agree": 2, "disagree": 0}, "on_each_pair's_order": {"agree": 1, "disagree": 0}, "mean_difference": 0.04, "mean_absolute_difference_as_percent_of_the_mean_size": 0.7, "mean_absolute_difference_in_changes_between_members_as_percent_of_their_mean_size": 14.3}, "PBEsol against r²SCAN": {"on_each_member's_sign": {"agree": 2, "disagree": 0}, "on_each_pair's_order": {"agree": 1, "disagree": 0}, "mean_difference": -0.07, "mean_absolute_difference_as_percent_of_the_mean_size": 1.3, "mean_absolute_difference_in_changes_between_members_as_percent_of_their_mean_size": 71.4}, "RPBE against r²SCAN": {"on_each_member's_sign": {"agree": 2, "disagree": 0}, "on_each_pair's_order": {"agree": 1, "disagree": 0}, "mean_difference": -0.615, "mean_absolute_difference_as_percent_of_the_mean_size": 11.2, "mean_absolute_difference_in_changes_between_members_as_percent_of_their_mean_size": 64.3}, "HSE06 against r²SCAN": {"on_each_member's_sign": {"agree": 2, "disagree": 0}, "on_each_pair's_order": {"agree": 1, "disagree": 0}, "mean_difference": -0.085, "mean_absolute_difference_as_percent_of_the_mean_size": 1.5, "mean_absolute_difference_in_changes_between_members_as_percent_of_their_mean_size": 7.1}}}]}